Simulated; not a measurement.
{"formula": "Sr3BiGaO6", "space_group": "P2_1/c", "property": "refractive index and optical absorption", "method": {"name": "r²SCAN by independent particles, moved to HSE06's gap, without excitons, local fields, phonons or spin–orbit coupling", "program": "dft", "known_error": "In our tests on 54 crystals with direct gaps over 1.2 eV, it missed the refractive index measured below the gap by 3% on average, while Abbe numbers were about a quarter too high, and absorption near the edge was often only half the measured."}, "notes": ["If p, d or f levels of Bi form a band edge, spin–orbit coupling mixes them, which can brighten a weak or forbidden transition, though not one that parity forbids, and can shrink the spread between polarisations.", "The onsets share the error of HSE06's gap. In our tests on 56 compounds of Tl, Pb or Bi, HSE06 without spin–orbit coupling missed the measured gap by 0.5 eV on average, and was usually too wide.", "Coordinates of k are in the reciprocal axes of the conventional cell.", "The remaining notes are on the crystal's structure and ground state.", "With spin–orbit coupling a gap in r²SCAN is usually too narrow, so it needn't be nearer the real one than the gap without."], "caution": "Some of these results are doubtful; see the notes after them.", "values": {"refractive_index_at_long_wavelengths": 2.0, "electronic_permittivity": 3.99, "refractive_index_at_589_nm": 2.06, "refractive_index_at_589_nm_by_polarisation": {"at 20° from c": 2.04, "along b": 2.05, "at 24° from a": 2.07}, "birefringence_at_long_wavelengths": 0.018, "birefringence_at_589_nm": 0.024, "abbe_number": 23, "onset_of_direct_absorption_at_1_per_μm_eV": 3.99, "onset_above_band_gap_eV": 0.52, "onset_of_direct_absorption_at_10_per_μm_eV": 4.15, "direct_absorption_at_589_nm_per_μm": 0, "efficiency_of_an_ideal_solar_cell_0.5_μm_thick_by_direct_absorption_percent": 0.0}, "structure": {"cell": {"a": 5.327, "b": 23.717, "c": 7.536, "beta": 134.71}, "sites": [["Sr", "4e", 0.233, 0.1736, 0.2284], ["Sr", "4e", 0.236, 0.1744, 0.7297], ["Sr", "4e", 0.2543, 0.5574, 0.2625], ["Bi", "4e", 0.2573, 0.559, 0.7443], ["Ga", "4e", 0.2659, 0.7395, 0.2699], ["O", "4e", 0.1542, 0.063, 0.1478], ["O", "4e", 0.2333, 0.2492, 0.9795], ["O", "4e", 0.2621, 0.6571, 0.2655], ["O", "4e", 0.2662, 0.7494, 0.5202], ["O", "4e", 0.2817, 0.6462, 0.782], ["O", "4e", 0.3297, 0.052, 0.7435]], "relaxed_in": "r²SCAN", "starting_structure": "a guess, made by putting other elements into another crystal's structure, and relaxing or resizing it with learned potentials"}, "ground_state": {"method": "r²SCAN", "program": "dft", "energy_above_hull_meV_per_atom": 0, "magnetic_order": "none"}, "notes_on_the_results": {"notes": ["Every transition is moved up by 0.72 eV, which makes the least direct gap 3.79 eV, as in HSE06. The band gap in HSE06 is 3.47 eV, and without phonons nothing is absorbed between the two.", "The transition across r²SCAN's least direct gap, at a point near k = (0.47, 0.24, −0.47), is forbidden or nearly so: its Kane energy 2|p|²/m is under 0.01 eV. The first transition at that point whose mean Kane energy is 1 eV or more lies 0.50 eV higher.", "Some polarisation reaches 1 per μm at 3.94 eV, and at 4.07 eV all of them do, a spread of 0.14 eV. The first polarisation lies perpendicular to the bc plane and the last along c, 90° apart.", "Up to 11 eV, the mean ε₂, smoothed by 0.1 eV, has peaks of 3.6 at 5.7 eV, 3.5 at 7.0 eV and 3.8 at 9.2 eV.", "Spin–orbit coupling, which is left out, narrows the least direct gap by 0.24 eV, and may move the onsets by as much.", "The remaining notes are on the crystal's structure and ground state.", "The ground state's band edges weren't searched for again with spin–orbit coupling, so its gap with that may be too wide.", "Without spin–orbit coupling, a wide gap in r²SCAN of an oxide of Bi is typically within about 10% of the measured edge of absorption."]}, "run_times": {"this_property": ["HSE06 single point with band energies (44 atoms, 18 k-points, bands at 8 k-points): 47 s on 32 vCPUs (AMD EPYC).", "r²SCAN single point with independent-particle optics (44 atoms, 24 k-points, 12-point k-mesh for the optics, 388 bands, k·p interpolation between the k-points): 1.8 min on 16 vCPUs (AMD EPYC).", "r²SCAN single point with independent-particle optics (44 atoms, 24 k-points, 1 k-point for the optics, 131 empty bands): 33 s on 16 vCPUs (AMD EPYC).", "Together these used 63 vCPU-minutes."]}}